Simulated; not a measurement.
{"formula": "Sr2NiPdAl4", "space_group": "Amm2", "property": "orbital make-up of the electronic states", "method": {"name": "r²SCAN, with Löwdin's projections of the states", "program": "our DFT code", "known_error": "In our tests on 61 crystals, our DFT code and VASP agreed within 0.05 eV on a centre and 1 point on a share nine times in ten, but another choice of orbitals often changes a share by 10 to 60% of itself, and typically moves a centre by 0.1 eV, or by 0.3 for an early metal's d and 0.7 for a metal's p."}, "notes": ["Our DFT code projects the states on free atoms' orbitals, made orthogonal by Löwdin's method, and our own script averages over energy, so counts and shares are approximate.", "A shell's centre is the mean energy of the middle 80% of its filled states, over all its element's atoms, and its marks are the means around their 10% and 90% points. Its count includes its share of the bonds, so a formally empty shell has one too.", "Energies are from the Fermi level, and states are counted down to −12 eV, or −17 for Al 3p. A shell may have gaps between its marks, so its centre is a mean and needn't be a level. Weight in a distant band can pull a mark far out, and the centre too.", "Densities of states are of both spins, and are converged to about 5%, except beside narrow peaks and in dips. Those at the Fermi level are averaged over about 0.1 eV, so beside a steep edge they take in its tail.", "The rest of the states lies in shells that aren't named, such as most elements' outer s, or in no orbital, as between the atoms. Most metals' empty p shells aren't projected on, so their neighbours' counts and shares take in part of that weight.", "The empty d shell of Sr is projected on for the shares, and not for the counts.", "The d shell of Sr is wide enough to take in part of the neighbours' states, so its weight at the Fermi level can be too high."], "values": {"filled_shells": {"Ni 3d": {"electrons_per_atom": 9.0, "centre_eV": -1.99, "lower_mark_eV": -2.9, "upper_mark_eV": -1.1}, "Pd 4d": {"electrons_per_atom": 9.4, "centre_eV": -3.91, "lower_mark_eV": -5.2, "upper_mark_eV": -2.6}, "Al 3p": {"electrons_per_atom": 2.5, "centre_eV": -2.61, "lower_mark_eV": -6.2, "upper_mark_eV": -0.5}}, "states_at_the_fermi_level_per_eV_per_atom": 0.42, "mean_states_per_eV_per_atom_in_ranges_from_the_fermi_level": {"−1.5 to 0 eV": 0.57, "−0.3 to 0 eV": 0.42, "0 to 0.3 eV": 0.43, "0 to 1.5 eV": 0.35}, "shares_at_the_fermi_level_percent": {"Al 3p": 47, "Sr 4d": 27, "Ni 3d": 10, "Pd 4d": 4, "the rest": 12}, "states_at_the_fermi_level_per_eV_per_atom_of_its_element": {"Sr 4d": 0.45, "Ni 3d": 0.35, "Pd 4d": 0.14, "Al 3p": 0.4}}, "structure": {"cell": {"a": 7.307, "b": 4.172, "c": 11.383}, "sites": [["Sr", "2a", 0, 0, 0], ["Sr", "2b", 0.5, 0, 0.088], ["Ni", "2a", 0, 0, 0.2657], ["Pd", "2b", 0.5, 0, 0.8193], ["Al", "4c", 0.1788, 0, 0.7262], ["Al", "4c", 0.301, 0, 0.3577]], "relaxed_in": "r²SCAN", "starting_structure": "a calculated one from the Open Quantum Materials Database"}, "ground_state": {"method": "r²SCAN", "program": "our DFT code", "energy_above_hull_meV_per_atom": 10, "magnetic_order": "none"}, "notes_on_the_results": {"notes": ["Within 1.5 eV of the Fermi level the density of states, per eV and atom and averaged over about 0.1 eV, is highest (0.78) at −0.90 eV. Within 1.5 eV of the Fermi level it is lowest (0.25) at +1.15 eV."]}, "run_times": {"this_property": ["Our DFT code, r²SCAN single point with density of states, 2 runs (8 atoms, 405 k-points, 2,601-point k-mesh for the density of states): 32 to 41 s each on 16 vCPUs (AMD EPYC).", "Of these, the runs added for the analysis of the shells (methods run: r²SCAN) used 11 vCPU-minutes.", "Of these, the runs added for the analysis of the Fermi level (methods run: r²SCAN) used 8.5 vCPU-minutes.", "A calculation may also rest on runs that weren't added for it."]}}